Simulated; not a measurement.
{"formula": "Ta3O7F", "space_group": "Cmmm", "property": "phonon spectrum", "method": {"name": "harmonic phonons by finite displacements in r²SCAN", "program": "Our DFT code for the forces and phonopy 4.13 for the interpolation, with our own scripts for the force constants and sums", "known_error": "In our tests of r²SCAN, 11 of 136 crystals with a measured structure had an imaginary mode, and in 7 crystals whose lowest mode was at 20i to 73i cm⁻¹, VASP's lay within 9 cm⁻¹ of it."}, "notes": ["The force constants are from frozen waves at 8 distinct wavevectors, on a superlattice that is at least 13 Å across.", "The LO–TO splitting is from Born charges and ε∞ found by perturbation theory in our DFT code with r²SCAN.", "The optical frequencies at Γ are without the shift of the longitudinal modes.", "The zone's boundary is listed only where a wave doubles the cell.", "The dispersion's lines are in the reciprocal axes of the conventional cell, and run from Γ up to the wave that doubles the primitive cell. A point with * is interpolated, which is least sure for the lowest branches, and can make a real mode imaginary. At ζ = 0 the longitudinal modes have their shift for that direction.", "A negative frequency is an imaginary one.", "Wavevectors q are in the reciprocal axes of the conventional cell. After ≡ comes the shortest equivalent one.", "The values leave out spin–orbit coupling.", "The remaining notes are on the crystal's structure and ground state.", "The gap in r²SCAN is typically 20 to 30% too narrow, by our tests."], "caution": "Some of these results are doubtful; see the notes after them.", "structure": {"cell": {"a": 6.625, "b": 10.353, "c": 3.901}, "sites": [["Ta", "2a", 0, 0, 0], ["Ta", "4i", 0, 0.3162, 0], ["O", "2b", 0.5, 0, 0], ["O", "4j", 0, 0.2998, 0.5], ["O", "8p", 0.1898, 0.1415, 0], ["F", "2d", 0, 0, 0.5]], "relaxed_in": "r²SCAN", "starting_structure": "a calculated one from the Alexandria database"}, "values": {"has_imaginary_modes": true, "most_imaginary_frequency_cm-1": -66, "most_imaginary_at": "q = (1, 0, 1/2) ≡ (0, 1, 1/2)", "highest_frequency_cm-1": 971, "optical_frequencies_at_gamma_cm-1": [-55, -39, 80, 106, 149, 189, 191, 204, 208, 224, 246, 248, 275, 280, 281, 293, 299, 306, 372, 386, 421, 422, 464, 530, 532, 617, 646, 736, 853, 916], "highest_longitudinal_frequency_at_gamma_cm-1": 971, "frequencies_at_zone_boundary_cm-1": {"q = (1, 0, 1/2) ≡ (0, 1, 1/2)": [-66, 82, 93, 122, 128, 133, 214, 214, 218, 221, 228, 239, 259, 261, 281, 302, 307, 308, 365, 413, 413, 414, 448, 493, 526, 618, 642, 647, 694, 709, 830, 896, 967], "q = (1/2, 1/2, 0)": [-41, -39, 44, 91, 104, 107, 162, 172, 173, 181, 197, 199, 236, 240, 245, 257, 278, 279, 304, 316, 355, 390, 397, 428, 448, 460, 566, 634, 645, 689, 782, 879, 908], "q = (1, 0, 0) ≡ (0, 1, 0)": [-41, -37, 41, 85, 96, 121, 122, 173, 179, 184, 214, 215, 216, 222, 226, 229, 270, 272, 277, 321, 363, 385, 410, 460, 493, 531, 586, 625, 645, 654, 713, 872, 959], "q = (1/2, 1/2, 1/2)": [15, 89, 100, 110, 140, 145, 180, 191, 204, 204, 254, 277, 277, 282, 298, 304, 323, 336, 357, 358, 394, 415, 418, 436, 552, 567, 640, 670, 684, 724, 886, 893, 938], "q = (0, 0, 1/2)": [29, 47, 50, 97, 127, 147, 168, 200, 218, 228, 236, 256, 265, 270, 280, 290, 294, 328, 378, 389, 392, 413, 417, 417, 515, 523, 608, 640, 712, 730, 889, 913, 936]}, "dispersion_cm-1": {"(ζ, 0, 0)": {"ζ = 0": [-55, -39, 0, 0, 0, 83, 106, 149, 189, 203, 204, 224, 246, 248, 271, 275, 280, 281, 293, 306, 309, 372, 386, 422, 464, 489, 530, 617, 646, 736, 758, 853, 916], "ζ = 1/2*": [-46, -40, 43, 78, 106, 111, 143, 163, 173, 180, 202, 223, 229, 235, 254, 272, 273, 278, 291, 293, 344, 372, 439, 440, 444, 461, 561, 613, 645, 736, 761, 887, 892], "ζ = 1": [-41, -37, 41, 85, 96, 121, 122, 173, 179, 184, 214, 215, 216, 222, 226, 229, 270, 272, 277, 321, 363, 385, 410, 460, 493, 531, 586, 625, 645, 654, 713, 872, 959]}, "(0, ζ, 0)": {"ζ = 0": [-55, -39, 0, 0, 0, 80, 106, 188, 189, 191, 208, 224, 237, 248, 275, 280, 281, 293, 299, 306, 341, 386, 421, 422, 464, 530, 532, 556, 633, 646, 736, 916, 971], "ζ = 1/2*": [-43, -40, 37, 53, 102, 104, 139, 157, 164, 201, 206, 207, 217, 237, 247, 266, 276, 285, 289, 310, 356, 379, 397, 464, 508, 511, 545, 579, 645, 663, 717, 902, 965], "ζ = 1": [-41, -37, 41, 85, 96, 121, 122, 173, 179, 184, 214, 215, 216, 222, 226, 229, 270, 272, 277, 321, 363, 385, 410, 460, 493, 531, 586, 625, 645, 654, 713, 872, 959]}, "(0, 0, ζ)": {"ζ = 0": [-39, 0, 0, 0, 41, 80, 149, 189, 191, 203, 208, 224, 246, 247, 275, 280, 281, 293, 299, 306, 372, 376, 386, 421, 422, 530, 532, 612, 617, 736, 853, 868, 916], "ζ = 1/4*": [43, 65, 66, 137, 145, 174, 181, 183, 188, 200, 211, 218, 237, 238, 239, 290, 310, 311, 349, 361, 382, 399, 420, 426, 524, 528, 580, 618, 676, 727, 883, 883, 932], "ζ = 1/2": [29, 47, 50, 97, 127, 147, 168, 200, 218, 228, 236, 256, 265, 270, 280, 290, 294, 328, 378, 389, 392, 413, 417, 417, 515, 523, 608, 640, 712, 730, 889, 913, 936]}}, "density_of_states": {"bin_width_cm-1": 50, "percent_of_modes": [2, 6, 10, 8, 13, 12, 6, 7, 5, 4, 3, 3, 4, 3, 4, 1, 1, 3, 3, 1], "percent_imaginary": 0.8}, "mean_frequency_cm-1": null, "zero_point_energy_meV_per_atom": null, "vibrational_entropy_J_per_K_mol_atoms": null, "isochoric_heat_capacity_J_per_K_mol_atoms": null}, "ground_state": {"method": "r²SCAN", "program": "our DFT code", "energy_above_hull_meV_per_atom": 62, "magnetic_order": "none"}, "notes_on_the_results": {"notes": ["There are imaginary modes at 4 of the 8 wavevectors that were calculated. The lowest calculated mode is 66i cm⁻¹ at q = (1, 0, 1/2) ≡ (0, 1, 1/2). It has 61% of its kinetic energy on F and 39% on O. F moves furthest. So the crystal would distort at 0 K, unless zero-point motion prevents it. Heat can make such a structure stable, which harmonic phonons can't show.", "The sums over the modes don't count as values, since they need every mode to be real. With every imaginary mode, which is 0.8% of all, taken as a real one of the same size, the sums over the zone give a mean frequency of 366 cm⁻¹, a zero-point energy of 68.1 meV per atom, and at 298 K an entropy of 20.4 and a heat capacity of 18.9 J/(K·mol of atoms).", "The remaining notes are on the crystal's structure and ground state.", "The crystal lies 62 meV per atom above another structure of this formula, one from the Materials Project in space group Cmmm too but with its atoms arranged differently."]}, "run_times": {"this_property": ["Our DFT code, r²SCAN single point, 15 runs (11 atoms, 128 k-points): 15 to 28 s each on 4 vCPUs (AMD EPYC), summing to 5.4 min.", "Our DFT code, r²SCAN single point, 62 runs: from 6 s (22 atoms, 64 k-points) to 27 s (44 atoms, 32 k-points) on 16 vCPUs (AMD EPYC), summing to 15 min.", "Our DFT code, r²SCAN DFPT permittivity and Born charges with their ground state (11 atoms, 120 k-points, further k-points of its own for the field's response): 11 s on 16 vCPUs (AMD EPYC).", "phonopy, phonon spectrum and thermal properties from given force constants (11 atoms): 4 s on 4 vCPUs (AMD EPYC).", "phonopy, phonon density of states from given force constants (11 atoms): 3 s on 4 vCPUs (AMD EPYC).", "phonopy, phonon dispersion from given force constants (11 atoms): 2 s on 4 vCPUs (AMD EPYC).", "Together these used 4.4 vCPU-hours."]}}